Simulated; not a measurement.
{"formula": "TiFeGe", "space_group": "Amm2", "property": "altermagnetism and spin splitting", "method": {"name": "r²SCAN", "program": "dft", "known_error": "Its classing of a given order agreed with a second analysis for all 137 antiferromagnets in our tests, so it is as sure as the calculated order and structure."}, "notes": ["These values belong to the calculated collinear order, which may well not be the real one, and another order would have others.", "In the calculated order, spins are opposed in all of the Fe1–Fe2 pairs at 2.89 Å and in none of the Fe2–Fe2 pairs at 2.93 Å. An element's sites are numbered as they come in the structure. The real crystal's pattern can be another.", "The remaining notes are on the crystal's structure and ground state.", "r²SCAN puts the magnetic metals Cr, Fe and Co too low in energy beside many of their compounds, so one that has been made can seem unstable, most of all where that element is among its competing phases.", "r²SCAN can give a metal moments that are too large, or that the real one lacks, and can choose the wrong order."], "caution": "The crystal's structure or ground state is in some doubt; see the notes after the results.", "values": {"is_altermagnet": false, "largest_spin_moment_within_a_sphere_μB": 2.29}, "structure": {"cell": {"a": 3.417, "b": 11.39, "c": 6.512}, "sites": [["Ti", "2a", 0, 0, 0], ["Ti", "4d", 0, 0.2035, 0.388], ["Fe", "2b", 0.5, 0, 0.3338], ["Fe", "4e", 0.5, 0.1287, 0.7165], ["Ge", "2a", 0, 0, 0.5918], ["Ge", "4e", 0.5, 0.1664, 0.0901]], "relaxed_in": "r²SCAN", "starting_structure": "a calculated one from the Materials Project"}, "ground_state": {"method": "r²SCAN", "program": "dft", "energy_above_hull_meV_per_atom": 17, "magnetic_order": "antiferromagnetic"}, "notes_on_the_results": {"notes": ["It isn't an altermagnet, since a translation takes one spin's atoms to the other's, which makes the two spins' bands the same at every k-point. None of the orders that were searched is one.", "The remaining notes are on the crystal's structure and ground state.", "The crystal's structure is within 0.1 Å of space group P-62m.", "The crystal's relaxation began in space group Ima2 with 18 atoms in the primitive cell, and ended within 0.03 Å of the higher symmetry of space group Amm2.", "The crystal lies 17 meV per atom above another structure of this formula, one from our own calculations in space group Pnma."]}}